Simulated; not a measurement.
{"formula": "Zr2Mo3Cr", "space_group": "R-3m", "property": "magnetic ground state among collinear orders", "method": {"name": "r²SCAN", "program": "dft", "known_error": "On metals of V to Ni other than oxides and halides in our tests, it told rightly whether a magnet has a net moment or is an antiferromagnet in 82 of 96, made strong magnets' net moments 14% too large on average, and gave moments to 13 of 22 that have no magnetic order. Its competing phases and elements may have used any of our builds. Put on one zero, their energies agreed within 0.13 meV per atom in nine of ten, but about one magnetic run in fifty ended in another state."}, "notes": ["The moments are spins alone, and a site's is that within a sphere whose radius is about 0.4 of its atom's shortest bond.", "r²SCAN puts the magnetic metals Cr, Fe and Co too low in energy beside many of their compounds, so one that has been made can seem unstable, most of all where that element is among its competing phases.", "Plain r²SCAN's moments in the antiferromagnetic metals that we tested were about right where the measured ones are large, but 1 to 2 μB too high where those are about 2 μB or less. Plain r²SCAN also gives moments, small or large, to many metals that have no magnetic order."], "caution": "Some of these results are doubtful; see the notes after them.", "structure": {"cell": {"a": 5.25, "c": 13.356}, "sites": [["Zr", "6c", 0, 0, 0.3753], ["Mo", "9d", 0.5, 0, 0.5], ["Cr", "3a", 0, 0, 0]], "relaxed_in": "r²SCAN", "starting_structure": "a calculated one from the Alexandria database"}, "values": {"magnetic_order": "antiferromagnetic", "kind_of_order_is_decided_in_this_method": true, "net_moment_μB_per_formula_unit": 0.0, "site_moments_μB": {"Zr": [0.22, -0.22], "Cr": [2.31, -2.31]}, "list_of_orders": [{"order": "the ground state's order (spins opposed in none of the Cr–Cr pairs at 5.25 Å and all at 5.39 Å)", "energy_meV_per_magnetic_atom": -144}, {"order": "spins opposed in 2/3 of the Cr–Cr pairs at 5.25 Å and 2/3 at 5.39 Å", "energy_meV_per_magnetic_atom": -54}, {"order": "parallel spins", "energy_meV_per_magnetic_atom": 0}, {"order": "spins opposed in 2/3 of the Cr–Cr pairs at 5.25 Å and 1/3 at 5.39 Å", "energy_meV_per_magnetic_atom": 5.9}]}, "ground_state": {"method": "r²SCAN", "program": "dft", "energy_above_hull_meV_per_atom": 35}, "notes_on_the_results": {"notes": ["By their coarse meshes of k-points, the list's energies can be several meV off.", "Spins are parallel out to 5.25 Å, and opposed in all of the Cr–Cr pairs at 5.39 Å and in all at 7.52 Å. The spins form alternating (001) layers, 4.5 Å apart.", "This is the lowest state found from 11 collinear starts. The list's distances and energies, per Cr, are from rougher runs with fewer k-points, on one structure close to the final one. With the two compared states relaxed and with the full k-points, this state lies 136 meV per Cr below parallel spins."]}}